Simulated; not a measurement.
{"formula": "Ag2AuGe", "space_group": "C2/c", "property": "Mössbauer parameters", "of": {"nucleus": "197Au"}, "method": {"name": "r²SCAN", "program": "dft", "known_error": "Those of linear gold(I) were 11 to 38% too small, and those of square-planar gold(III) up to 1.9 mm/s off, most of all where the measured one is near zero."}, "notes": ["Spin–orbit coupling is left out, which can move the gradients at and beside Au. In our tests it moved some heavy elements' by next to nothing, and Bi's in Bi₂Se₃ by over half.", "The line was fitted to shifts from −1.47 to +2.45 mm/s, so one outside that range may be further off."], "values": {"sites": {"Au": {"isomer_shift_mm_per_s": null, "quadrupole_splitting_mm_per_s": 1.67, "Vzz_1e21_V_per_m2": 15.7, "asymmetry": 0.01, "Vzz_axis": "along c"}}}, "structure": {"cell": {"a": 9.792, "b": 5.163, "c": 5.904, "beta": 106.26}, "sites": [["Ag", "8f", 0.2318, -0.0024, 0.1127], ["Au", "4e", 0, 0.7588, 0.25], ["Ge", "4e", 0, 0.2603, 0.25]], "relaxed_in": "r²SCAN", "starting_structure": "a calculated one from the Alexandria database"}, "ground_state": {"method": "r²SCAN", "program": "dft", "energy_above_hull_meV_per_atom": 137, "magnetic_order": "none"}, "notes_on_the_results": {"notes": ["The parameters are for atoms at rest. Velocities are for the γ ray of 77.3 keV. The splitting has the sign of eQVzz, for the ground level's tabulated quadrupole moment Q of +547 mb (Stone, IAEA, INDC(NDS)-0833, 2021).", "At Au the isomer shift comes out as +2.64 mm/s.", "By Löwdin's projections in the DFT code, Au's d orbitals hold 9.66 electrons, and dxy + dx²−y² − (dxz + dyz)/2 − dz² is −0.02, with z along the axis of Vzz. These counts move charge from anions to cations, so they compare only between sites with like neighbours, and to about 0.03 electron. A positive imbalance makes Vzz more positive, but uneven p orbitals, which aren't counted, often outweigh it.", "The isomer shift is against a source in Pt, from the density at the nucleus by a straight line that is fitted to the measured shifts of 12 sites. It misses those by nearly a fifth of their range, so the shift isn't given as a value."]}, "run_times": {"this_property": ["r²SCAN single point with electric field gradients (8 atoms, 3,072 k-points): 77 s on 16 vCPUs (Intel Xeon).", "r²SCAN single point with electric field gradients on a coarser k-mesh as a check (8 atoms, 1,617 k-points): 1.8 min on 4 vCPUs (Intel Xeon).", "r²SCAN single point (8 atoms, 672 k-points): 23 s on 16 vCPUs (Intel Xeon).", "Together these used 34 vCPU-minutes."]}}